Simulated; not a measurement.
{"formula": "As2Se3", "space_group": "P2_1/c", "property": "point defect", "of": {"defect": "As on Se's site", "site": ["Se", "4e", 0.1291, 0.6195, 0.5972]}, "method": {"name": "HSE06 supercell at one k-point, with the atoms relaxed from where r²SCAN+rVV10 left them after a search in PBEsol, and corrected for its size, with r²SCAN+rVV10's changes of energy in a larger supercell of 120 atoms", "program": "VASP 6.6.1, with our DFT code for the band gap and the permittivities, and pydefect 0.10.1 for the correction", "known_error": "This sort of defect wasn't checked systematically, but donors' levels deeper than 0.1 eV were 0.3 eV from measured ones on average, and anion vacancies' 0.5 eV; those tests had no larger supercell and no relaxation in the hybrid."}, "notes": ["Only the nearest neighbours are listed, so longer bonds may be left out. An element's sites are numbered in the order in which the structure lists them.", "The remaining notes are on the crystal's structure and ground state.", "The gap in r²SCAN+rVV10 is typically 20 to 30% too narrow, by our tests."], "caution": "Some of these results are doubtful; see the notes after them.", "values": {"host_band_gap_eV": 2.07, "stable_charges": [1, 0, -1], "further_charges_may_be_stable": true, "transition_levels": [{"charges": "+1/0", "above_valence_band_eV": 0.92, "below_conduction_band_eV": 1.16}, {"charges": "0/-1", "above_valence_band_eV": 1.07, "below_conduction_band_eV": 1.0}], "capture_of_a_carrier": {"charge_before": -1, "captures": "hole", "zero_phonon_line_eV": 1.07, "relaxation_energy_eV": 0.35, "mean_phonon_energy_meV": 16, "huang_rhys_factor": 22.0, "classical_barrier_to_nonradiative_capture_eV": 0.37, "emission_peak_if_radiative_eV": 0.72, "emission_width_at_300_K_eV": 0.32}}, "structure": {"cell": {"a": 4.327, "b": 10.001, "c": 12.799, "beta": 109.23}, "sites": [["As", "4e", 0.1074, 0.1756, 0.4892], ["As", "4e", 0.374, 0.1972, 0.7646], ["Se", "4e", 0.1291, 0.6195, 0.5972], ["Se", "4e", 0.3164, 0.0914, 0.3468], ["Se", "4e", 0.4409, 0.7022, 0.3782]], "relaxed_in": "r²SCAN+rVV10", "starting_structure": "a measured one from the Crystallography Open Database"}, "ground_state": {"method": "r²SCAN+rVV10", "program": "our DFT code", "energy_above_hull_meV_per_atom": 0, "magnetic_order": "none"}, "notes_on_the_results": {"notes": ["Charges from +1 to −1 were calculated, in a supercell of 60 atoms whose images lie 10.0 Å apart. There, at one mean-value k-point, away from Γ, VASP relaxed 77 defect structures with PBEsol, and then, with r²SCAN+rVV10, the best at each charge that the defect held. A relaxation stops, often at its first step in the second functional, once it is predicted to gain under 4 meV more in the first or 8 meV in the second, and that gain is counted. One that runs out of steps may have up to 50 meV left. The size correction (after Kumagai and Oba) uses a static permittivity of 7.4 to 14.9 by axis. Each of three sites of Se had its own search through the charges. The numbers here are for the site Se1, on which the defect costs least in r²SCAN+rVV10, to within 0.05 eV, at a charge of 0.", "VASP then relaxed the perfect cell and four of the defect's structures in HSE06, on the same lattice but without dispersion forces. The perfect cell's atoms moved by up to 0.04 Å, which gained 0.13 eV, and the defect's structures were given the same moves beforehand. The valence-band top is the perfect cell's highest level, moved by r²SCAN's step from its k-point to the true top. The gap of 2.07 eV is HSE06's by our DFT code on r²SCAN's structure, plus the 0.07 eV by which relaxing widened it at the cell's k-point.", "With r²SCAN+rVV10, VASP also relaxed the states that are stable or nearly so in a larger supercell, of 120 atoms whose images lie 15.7 Å apart, and corrected them likewise. That changed their energies by +0.03 eV at +1, +0.01 eV at 0 and −0.08 eV at −1. HSE06 wasn't run in that cell, and its energies at those charges are given the same changes.", "As the Fermi level rises through the gap, the defect's charge seems to go from +1 to 0, then −1. (+1/0) lies 0.92 eV above the valence-band top and 1.16 eV below the conduction-band bottom. (0/−1) lies 1.07 eV above the valence-band top and 1.00 eV below the conduction-band bottom.", "Counting from the valence-band top, the study from r²SCAN+rVV10's energies, in HSE06's gap of 2.00 eV on r²SCAN's structure, has (+1/0) at 0.75 eV; (0/−1) at 0.96 eV.", "At a charge of −1, it has 3 As at 2.40 to 2.74 Å, where Se had 2 As at 2.38 to 2.41 Å, and lies 0.3 Å off the site. At a charge of 0, with one unpaired electron and 54% of the atoms' spin on one As, it has 3 As at 2.44 to 2.97 Å, where Se had 2 As at 2.38 to 2.41 Å, and lies 0.4 Å off the site. At a charge of +1, it has 1 Se at 2.40 Å and 2 As at 2.45 to 2.49 Å, where Se had 2 As at 2.38 to 2.41 Å, and lies 0.3 Å off the site, and one Se atom has moved 0.9 Å towards the defect's site.", "The defect's own relaxation in HSE06 gained 0.03 eV at +1, 0.01 eV at 0 and 0.01 eV at −1.", "At a charge of −1 the defect can capture a hole from the valence-band top, which frees 1.07 eV. The atoms then move, by 4.9 amu^½ Å in mass-weighted distance, and give 0.35 eV to phonons, so the emission peaks at 0.72 eV. Of that relaxation, 0.03 eV is the correction for the cell's size, mostly for the ions' polarisation beyond it. The motion and its forces are only those within the cell. By the forces that set off that motion, the phonons' mean energy is 16 meV, and so the Huang–Rhys factor is 22. That makes the band 0.18 eV wide at half its height in the cold, and 0.32 eV at 300 K. The two states' parabolas cross 0.37 eV up, which is the classical barrier to capture without light. Any error in HSE06's gap passes into these energies. Stiff modes rule the phonons' mean energy, so the Huang–Rhys factor is a lower bound. In our one test, HSE06 put the emission of C in GaN 0.6 eV too low.", "The levels on the other sites are only for information, and are from r²SCAN+rVV10's energies in the first supercell, counted from HSE06's valence-band top. On Se2 it costs 0.15 eV less in mid-gap, and has (+1/0) at 0.64 eV; (0/−1) at 0.77 eV. On Se3 it costs 0.07 eV less in mid-gap, and has (+3/+1) at 0.13 eV; (+1/0) at 0.29 eV; (0/−1) at 0.86 eV.", "The study in r²SCAN has these doubts, which the hybrid hasn't tested. A separate search, for the crystal's doping limits, found this defect lower in the first supercell, with a formation energy at the valence-band top of 1.72 eV at a charge of −1, though perhaps on another site. So a stable charge or a level may be missing or wrong here.", "The charge 0 is stable by only 0.08 eV, which is within this method's error, so it may not be stable at all."]}, "run_times": {"this_property": ["Our DFT code, r²SCAN single point (20 atoms, 20 k-points): 11 s on 4 vCPUs (AMD EPYC).", "Our DFT code, r²SCAN single point (20 atoms, 84 k-points): 28 s on 16 vCPUs (Intel Xeon).", "Our DFT code, r²SCAN single point with band energies, 4 runs (20 atoms): from 7 s (48 k-points, bands at 4 k-points) to 19 s (20 k-points, bands at 61 k-points) on 16 vCPUs, summing to 57 s.", "Our DFT code, HSE06 single point with band energies (20 atoms, 24 k-points, bands at 6 k-points): 3.5 min on 32 vCPUs (AMD EPYC).", "Our DFT code, r²SCAN DFPT Γ-point phonons, permittivity and Born charges with their ground state (20 atoms, 45 k-points, 140-point k-mesh for the density and further k-points of its own for the field's response): 4.2 min on 16 vCPUs (AMD EPYC).", "pydefect, finite-size charge corrections, 104 runs: 2 to 6 s each on 4 vCPUs, summing to 4.2 min.", "Its runs, timed or not, include those on the perfect crystal, and the semilocal search for the defect's structures."]}}